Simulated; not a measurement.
{"formula": "Ba4LaRu3O12", "space_group": "C2/m", "property": "magnetic ordering temperature, exchange couplings and magnons", "method": {"name": "r²SCAN linear response, with a classical Monte Carlo", "program": "The DFT code and UppASD 6.0.2"}, "notes": ["These values belong to the calculated collinear order, which may well not be the real one, and another order would have others.", "The spins are turned slightly, with all the electrons free to relax, and the energy is mapped on E = −Σ J e·e over pairs of unit vectors, so a positive J favours parallel spins.", "The model leaves out anisotropy, which can hold a collinear order against a small gain.", "The Curie–Weiss temperature is much rougher than an ordering temperature, and can have the wrong sign where couplings compete.", "A coupling's neighbours are the number of such pairs that an atom of its first site has, on average.", "An element's sites are numbered as they come in the structure.", "The remaining notes are on the crystal's structure and ground state.", "r²SCAN can choose the wrong magnetic order, or give one to a crystal that really has none."], "caution": "The crystal's structure or ground state is in some doubt; see the notes after the results.", "structure": {"cell": {"a": 10.269, "b": 5.965, "c": 10.655, "beta": 111.03}, "sites": [["Ba", "4i", 0.1314, 0, 0.3952], ["Ba", "4i", 0.2716, 0, 0.837], ["La", "2a", 0, 0, 0], ["Ru", "2d", 0, 0.5, 0.5], ["Ru", "4i", 0.4276, 0, 0.2462], ["O", "4i", 0.2438, 0, 0.1132], ["O", "4i", 0.3773, 0, 0.6069], ["O", "8j", 0.0113, 0.2668, 0.8435], ["O", "8j", 0.1183, 0.2689, 0.6342]], "relaxed_in": "r²SCAN", "starting_structure": "a calculated one from the Materials Project"}, "values": {"neel_temperature_K": null, "mean_field_temperature_K": null, "curie_weiss_temperature_K": -327, "model_keeps_the_order": false, "magnon_bandwidth_meV": null, "mean_spins_with_what_they_induce_μB": {"Ru1": 1.09, "Ru2": 2.41}, "chief_couplings": [{"pair": "Ru1–Ru2", "distance_Å": 2.53, "neighbours": 1, "spins": "opposed", "J_meV": -12.7}, {"pair": "Ru1–Ru2", "distance_Å": 2.53, "neighbours": 1, "spins": "parallel", "J_meV": -2.2}, {"pair": "Ru2–Ru2", "distance_Å": 5.07, "neighbours": 1, "spins": "opposed", "J_meV": -68.8}, {"pair": "Ru2–Ru2", "distance_Å": 5.94, "neighbours": 5, "spins": "80% opposed", "J_meV": -1.4}, {"pair": "Ru2–Ru2", "distance_Å": 5.96, "neighbours": 1, "spins": "parallel", "J_meV": -2.1}, {"pair": "Ru2–Ru2", "distance_Å": 5.96, "neighbours": 1, "spins": "parallel", "J_meV": -1.6}, {"pair": "Ru2–Ru2", "distance_Å": 6.0, "neighbours": 2, "spins": "opposed", "J_meV": -3.6}]}, "ground_state": {"method": "r²SCAN", "program": "dft", "energy_above_hull_meV_per_atom": 3, "magnetic_order": "antiferromagnetic"}, "notes_on_the_results": {"notes": ["In this calculation it is an insulator, with a gap of 0.41 eV. That is judged on a k-mesh, between whose points so narrow a gap may close. The moments on O1 (0.16 μB), O2 (0.14 μB) and O3 (0.15 μB) count as induced, and not as spins. Induced moments are by Hirshfeld's partitioning.", "All of one atom's couplings add up to: Ru1 +10.9, Ru2 +83.4 meV. In such a sum each counts as positive where it favours this order. The model fades them out between 7 and 14 Å, and each sum is of the faded ones, though the chief couplings are given whole. Pairs that the crystal's symmetry relates have different couplings in this order, which no Heisenberg model on a rigid lattice would give. One cause may be that the order strains the cell, so that the pairs' lengths differ from those listed by up to 0.02 Å. The couplings are therefore averaged for all but the magnons, and then add up to: Ru1 −0.32, Ru2 +77.7 meV. In the model, parallel spins lie 60 meV per spin above this order, with the structure held.", "Cooled in UppASD, the model ends in a spiral or canted state, 0.28 meV per spin below this order. That gain is 1.1% of the cooled state's energy. In that state the Ru1–Ru2 pairs at 2.53 Å that are parallel in this order have a mean cosine of −0.05, and the Ru1–Ru2 pairs at 2.53 Å that are opposed in this order have a mean cosine of −0.05.", "In a classical Monte Carlo (UppASD) the cooled state orders at 40 K, against 301 K in mean field. Since that state isn't the collinear order that was calculated, neither of its temperatures is given as a value.", "The response is on a k-mesh of 48 points, with a smearing of 0.05 eV.", "With the same couplings, quantum spins that all had one S would have mean-field and Curie–Weiss temperatures (S + 1)/S times as large as these classical ones. But the model's moments differ in size, and if the real spins do too, no such factor holds.", "The remaining notes are on the crystal's structure and ground state.", "In its magnetic order, a distortion shifts atoms by up to 0.02 Å, which is averaged out in the structure that is given.", "Without a U, the gap in r²SCAN of a compound with moments on an open d shell can be several times too narrow.", "The ground state leaves out spin–orbit coupling, which is strong on Ru, and can change or remove the moments, and with them the order and any gap."]}, "run_times": {"this_property": ["r²SCAN single point (40 atoms, 24 k-points, spin-polarised, light settings): 19 s on 16 vCPUs (AMD EPYC).", "r²SCAN single point with exchange couplings (40 atoms, 48 k-points, spin-polarised): 13 min on 16 vCPUs (Intel Xeon).", "UppASD, classical Heisenberg Monte Carlo temperature scan with the model's ground state and spin waves (6 spins and 340 couplings per cell, supercells of some thousands of spins): 2.0 min on 2 vCPUs (AMD EPYC).", "Together these used 3.5 vCPU-hours."]}}